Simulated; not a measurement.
{"what": "the Zn 2p, In 3d, Ga 2p and O 1s XPS lines at a defect", "defect": "a vacancy of O", "place": "2.8 Å into the amorphous In₃GaZn₂O₈ from interface 2, amorphous In₃GaZn₂O₈ over amorphous Al₂O₃", "stack": "amorphous Al₂O₃ on amorphous In₃GaZn₂O₈", "series": ["XPS lines: the O vacancy in a stack of amorphous Al₂O₃ on amorphous In₃GaZn₂O₈, by its depth at interface 2, amorphous In₃GaZn₂O₈ over amorphous Al₂O₃"], "model": "The clean cell has 270 atoms and is 11.0 × 11.0 Å in the plane. It repeats 15 Å of amorphous In₃GaZn₂O₈ and 12 Å of amorphous Al₂O₃, with no vacuum. The periodic stack has 15 Å of amorphous In₃GaZn₂O₈ and 12 Å of amorphous Al₂O₃, with two abrupt interfaces and no hydrogen. Both glasses were melted and quenched together, with walls to keep their cations from mixing, on the learned potential NEP89, and then annealed on the learned potential PET-MAD, while a restraint kept the layers from polarising along the normal. This one was chosen from 8 that r²SCAN relaxed, by their energies, gaps, built-in fields and odd coordinations. It was quenched as InGaZnO₄, and In then replaced half of the Ga, evenly in depth and on the sites with more neighbours. r²SCAN aged it by keeping whichever of 882 local disturbances lowered it, and relaxed its atoms and its period at a fixed area. The glass rearranged on that replacement, with atoms moving by up to 2.1 Å, so a site may have other neighbours than in the InGaZnO₄ stack. It is one model of many possible local structures.", "method": "XPS binding energies by ΔSCF in VASP 6.6.1, with plane waves to 420 eV and PAW potentials, in the screened hybrid HSE06, the meta-GGA r²SCAN and the GGA PBEsol, each self-consistent. A binding energy is the total energy with one core electron taken from one atom, less the ground state's, with the atoms held. The valence electrons relax about the hole. The hole is spherical and has no spin, and the other core electrons are frozen, so there are no multiplets, spin–orbit splittings, satellites or widths. The structures were relaxed beforehand in our DFT code's HSE06. The runs have the one k-point (¼, ¼, ¼). The electron leaves the cell, and the hole's periodic images are removed by this study's own solution of Komsa and Pasquarello's model, with the layers' calculated optical permittivities. That leaves a lone hole at its nearest interface, with the thick layer on each side going on for ever, and with any layer of under 8.5 Å between them as it is. No layer has free carriers. The defect has the lowest form that a search found near its site, from starts that were built by rule or proposed by learned potentials. It's named as it was built, and its bonds show what it became. Only a few of the added and near atoms have a hole. Most near ones were picked for a bond to an added atom or for the largest change of their potential in our DFT code, so they aren't typical. Each charge has the spin that a search for lower electronic states found in our DFT code, and keeps it with the hole. Of the charges that stayed at the defect, those given are up to three that HSE06 has lowest as the Fermi level crosses the upper half of the gap of amorphous In₃GaZn₂O₈, with the one at its top, and the neutral one of a bare O vacancy. None under −4 was tried, and those over +4 only for some impurities and added protons. The defect's own images are removed by that model too, with static permittivities, and its cell is lined up with the clean stack at the far atoms. The PAW files are Al_GW, Ga_d, In_d, O and Zn. VASP's warning from BRMIX comes once, as a charged cell's run starts from neutral atoms' densities, and is harmless there. Where mixing didn't settle, a run went on by direct minimisation, and any error from FEXCP is that first try's.", "known_errors": "Against measurements, this study's HSE06 values (r²SCAN's at metals) were off on average by 0.32 eV (28.4%) in 55 shifts of atoms at interfaces or defects (with the right sign in 50 of the 51 of 0.3 eV or more), 0.33 eV (12.1%) in 16 shifts between layers (with the right sign in 16 of the 16 of 0.3 eV or more) and 0.42 eV (42% of a typical shift of 1 eV) in 38 lines counted from another element's or from a metal's Fermi level. Our marks are 25% with nine right signs in ten for each of the first two groups, and 0.5 eV for the third. By those, the first misses. Without GeO₂'s values, whose miss led us to change Ge's PAW file, the first group was 0.29 eV (26.6%) off, and the first misses. 49 more measured values have no calculated one. A measured peak's assignment to a bonding is itself often inferred, and some were measured on another shell, as Ga's and Ge's 3d. Of the shifts in the first two groups, In's 2 were 0.20 eV (41%) off, too small; Ga's 6 were 0.39 eV (55%) off, too small; O's 12 were 0.50 eV (32.1%) off. As a test of the frozen core, HSE06's shifts between gas molecules were set against all-electron ΔSCF in PySCF: Zn 2p was, on average over 2 shifts, 0.07 eV (5%) too small; In 3d was, in one shift, within 0.01 eV (1%); Ga 2p was, on average over 2 shifts, 0.08 eV (5%) too large; O 1s was, on average over 15 shifts, 0.02 eV (1%) off. In r²SCAN, a cell of twice the area moved six shifts in three clean stacks by up to 0.04 eV (4% of a shift of 1 eV), and a 4 × 4 mesh of k-points by up to 0.01. A shift between two layers includes this model's interface dipole. Its error can only be judged from the band offsets, which have the functional's own error too. Over this study's defects the size checks average 0.02, 0.03 and 0.07 eV at charges 0, ±1 and ±2 (about 9, 3 and 6% of the initial-state changes), though far-reaching forms have none. At ±3 and ±4, where few have one, the correction for the defect's images averages 0.4 eV (25%). No higher charge has one, so those are the least sure. ", "notes": ["With the defect in charge +2, the stack's own Ga5 and Zn58 have changed places; Ga5 lies 2.7 Å from its own site in the clean stack; 13 bonds beyond the defect's own atoms have formed or broken, so the changes include a rearrangement of the stack.", "With the defect in charge 0, 4 bonds beyond the defect's own atoms have formed or broken, so the changes include a rearrangement of the stack."], "conventions": "A shift is positive where the binding energy is higher, and counts from a layer's mean line in the clean stack: Zn 2p, In 3d, Ga 2p and O 1s from that of the amorphous In₃GaZn₂O₈ and O 1s from that of the amorphous Al₂O₃. A mean line is that of the layer's regular inner atoms, with their mean initial state and the mean screening of up to three of them. A shift's initial-state part is that of the core's Kohn–Sham level in the ground state, and its final-state part is the rest, which comes from how the hole is screened. Where both layers have an element, each atom's shift counts from the layer in which it lies. No shift between the two layers is given, since this model's interface dipole is probably far from a real stack's. Each binding energy is calculated as a difference from the same line in a gas, and put on an absolute scale by the measured Zn 2p₃/₂ at 1029.1 eV in Zn (as given in J. Chem. Phys., 68, 696, 1978) and O 1s at 539.9 eV in H₂O (as given in Huang, J. Chem. Theory Comput., 20, 7990, 2024). A shift uses no measured value. The valence edge of amorphous In₃GaZn₂O₈ is its bulk's, at the layer's middle in the clean stack, in each functional's own bands, and a crystal's includes spin–orbit coupling. Its distance from this cell's last filled level is our DFT code's, with r²SCAN's for PBEsol. A measurement from the Fermi level is higher by that level's height over the edge. An IAO charge is an atom's charge in our DFT code's intrinsic atomic orbitals, in HSE06, without the hole. Atoms keep their numbers in the clean stack. A depth counts from the plane that divides two layers, which an interface's own atoms can lie on either side of. Interface 1 is amorphous In₃GaZn₂O₈ under amorphous Al₂O₃. Interface 2 is amorphous In₃GaZn₂O₈ over amorphous Al₂O₃. Added atoms follow the last. A change is an atom's binding energy with the defect, less its own in the clean stack. Places in Å count from the defect's centre, with z across the layers. In the model of the images the defect is three Gaussian charges of either sign, at that centre and 4 Å above and below it, which add up to its own and are fitted to the far atoms' levels. A size check is what a cell of twice the area, relaxed again, would add to a line's initial-state part, going by the potential at that atom in our DFT code's HSE06. The values don't include it.", "mean_lines_of_the_clean_stack": [{"line": "In 3d", "layer": "amorphous In₃GaZn₂O₈", "inner_atoms": 18, "of_which_a_hole_counts_in_the_mean": 3, "shift_eV": "the zero", "In 3d binding energy from the valence edge of amorphous In₃GaZn₂O₈, less that of gaseous InCl₃ from the vacuum, eV": {"HSE06": -11.09, "r²SCAN": -10.31, "PBEsol": -10.1}, "standard_deviation_of_their_initial_state_shifts_in_PBEsol_eV": 0.25, "slope_of_the_layer's_initial_state_shifts_along_z_in_PBEsol_eV_per_nm": 0.07, "part of the line that is screening by the other layers, in the continuum model, eV": 0.03}, {"line": "Ga 2p", "layer": "amorphous In₃GaZn₂O₈", "inner_atoms": 6, "of_which_a_hole_counts_in_the_mean": 3, "shift_eV": "the zero", "Ga 2p binding energy from the valence edge of amorphous In₃GaZn₂O₈, less that of gaseous GaCl₃ from the vacuum, eV": {"HSE06": -10.93, "r²SCAN": -10.17, "PBEsol": -9.94}, "standard_deviation_of_their_initial_state_shifts_in_PBEsol_eV": 0.24, "slope_of_the_layer's_initial_state_shifts_along_z_in_PBEsol_eV_per_nm": 0.07, "part of the line that is screening by the other layers, in the continuum model, eV": 0.04}, {"line": "Zn 2p", "layer": "amorphous In₃GaZn₂O₈", "inner_atoms": 12, "of_which_a_hole_counts_in_the_mean": 3, "shift_eV": "the zero", "Zn 2p₃/₂ binding energy from the valence edge of amorphous In₃GaZn₂O₈, eV": {"HSE06": 1019.12, "r²SCAN": 1019.8, "PBEsol": 1019.92}, "standard_deviation_of_their_initial_state_shifts_in_PBEsol_eV": 0.19, "slope_of_the_layer's_initial_state_shifts_along_z_in_PBEsol_eV_per_nm": 0.07, "part of the line that is screening by the other layers, in the continuum model, eV": 0.03}, {"line": "O 1s", "layer": "amorphous In₃GaZn₂O₈", "inner_atoms": 47, "of_which_a_hole_counts_in_the_mean": 3, "shift_eV": "the zero", "O 1s binding energy from the valence edge of amorphous In₃GaZn₂O₈, eV": {"HSE06": 527.79, "r²SCAN": 528.61, "PBEsol": 528.94}, "standard_deviation_of_their_initial_state_shifts_in_PBEsol_eV": 0.36, "slope_of_the_layer's_initial_state_shifts_along_z_in_PBEsol_eV_per_nm": 0.07, "part of the line that is screening by the other layers, in the continuum model, eV": 0.03}, {"line": "O 1s", "layer": "amorphous Al₂O₃", "inner_atoms": 37, "of_which_a_hole_counts_in_the_mean": 3, "shift_eV": "the zero", "standard_deviation_of_their_initial_state_shifts_in_PBEsol_eV": 0.4, "slope_of_the_layer's_initial_state_shifts_along_z_in_PBEsol_eV_per_nm": 0.36, "part of the line that is screening by the other layers, in the continuum model, eV": -0.06}], "the_same_atoms_in_the_clean_stack": [{"atom": "Zn48", "place": "2.7 Å into the amorphous In₃GaZn₂O₈ from interface 2", "bonds_angstrom": {"O121": 1.941, "O93": 1.949, "O247": 2.038, "O76": 2.05}, "iao_charge": 1.52, "Zn 2p shift, eV": {"HSE06": 0.0, "r²SCAN": 0.02, "PBEsol": 0.01}, "parts_of_PBEsol's_shift_eV": {"initial_state": -0.05, "final_state": 0.06}}, {"atom": "In34", "place": "4.6 Å into the amorphous In₃GaZn₂O₈ from interface 2", "bonds_angstrom": {"O231": 2.085, "O195": 2.105, "O67": 2.161, "O121": 2.211, "O243": 2.24}, "iao_charge": 1.14, "In 3d shift, eV": {"HSE06": 0.16, "r²SCAN": 0.14, "PBEsol": 0.13}, "parts_of_PBEsol's_shift_eV": {"initial_state": 0.13, "final_state": 0.0}}, {"atom": "Ga5", "place": "1.0 Å into the amorphous In₃GaZn₂O₈ from interface 2", "bonds_angstrom": {"O257": 1.909, "O121": 1.916, "O135": 1.943, "O89": 1.966, "O96": 2.125}, "iao_charge": 1.07, "Ga 2p shift, eV": {"HSE06": 0.39, "r²SCAN": 0.37, "PBEsol": 0.35}, "parts_of_PBEsol's_shift_eV": {"initial_state": 0.24, "final_state": 0.11}}, {"atom": "O73", "place": "2.1 Å into the amorphous Al₂O₃ from interface 2", "bonds_angstrom": {"Al160": 1.693, "Al166": 1.706}, "bond_angles_degrees": [143], "iao_charge": -0.95, "O 1s shift, eV": {"HSE06": -1.19, "r²SCAN": -1.17, "PBEsol": -1.16}, "parts_of_PBEsol's_shift_eV": {"initial_state": -0.96, "final_state": -0.2}}, {"atom": "O135", "place": "0.6 Å into the amorphous In₃GaZn₂O₈ from interface 2", "bonds_angstrom": {"Al181": 1.736, "Ga5": 1.943, "In32": 2.142}, "bond_angles_degrees": [100, 126, 130], "iao_charge": -0.85, "O 1s shift, eV": {"HSE06": 0.42, "r²SCAN": 0.44, "PBEsol": 0.37}, "parts_of_PBEsol's_shift_eV": {"initial_state": -0.28, "final_state": 0.65}}], "with_the_defect": [{"charge": "+2", "net_spin_moment_mu_B": 0, "Fermi levels at which our DFT code's HSE06 has it lowest of the charges that stayed at the defect, in eV over the valence edge of amorphous In₃GaZn₂O₈ where that layer comes nearest, in a gap of 2.26 eV": [0.0, 2.26], "place": "2.8 Å into the amorphous In₃GaZn₂O₈ from interface 2", "new_bonds_angstrom": {"Ga5–O227": 1.86, "Ga5–O238": 1.81, "Ga5–O256": 1.9, "Ga16–O198": 2.21, "In23–O127": 2.18, "In26–O214": 2.28, "In33–O242": 2.28, "In34–O110": 2.4, "Zn48–O67": 1.97, "Zn58–O89": 2.01, "Zn58–O135": 2.04}, "broken_bonds_angstrom": {"Ga5–O89": 4.97, "Ga5–O96": 3.64, "Ga5–O135": 3.43, "In17–O64": 2.76, "In26–O198": 3.44, "In33–O67": 3.31, "In33–O127": 2.51, "Zn58–O227": 5.0, "Zn58–O238": 3.74, "Zn58–O256": 3.78}, "atoms_with_a_hole": [{"atom": "Zn48", "which": "2.2 Å from the defect's centre", "place": "3.3 Å into the amorphous In₃GaZn₂O₈ from interface 2", "bonds_angstrom": {"O93": 1.901, "O67": 1.971, "O247": 2.052, "O76": 2.289}, "iao_charge": 1.51, "Zn 2p shift, eV": {"HSE06": 1.21, "r²SCAN": 1.18, "PBEsol": 1.06}, "parts_of_PBEsol's_shift_eV": {"initial_state": 1.05, "final_state": 0.01}, "change_eV": {"HSE06": 1.22, "r²SCAN": 1.15, "PBEsol": 1.05}, "parts_of_PBEsol's_change_eV": {"initial_state": 1.1, "final_state": -0.05}}, {"atom": "In34", "which": "3.2 Å from the defect's centre", "place": "5.5 Å into the amorphous In₃GaZn₂O₈ from interface 2", "bonds_angstrom": {"O195": 2.048, "O231": 2.063, "O67": 2.104, "O243": 2.208, "O110": 2.401}, "iao_charge": 1.18, "In 3d shift, eV": {"HSE06": 0.65, "r²SCAN": 0.6, "PBEsol": 0.57}, "parts_of_PBEsol's_shift_eV": {"initial_state": 0.6, "final_state": -0.03}, "change_eV": {"HSE06": 0.5, "r²SCAN": 0.47, "PBEsol": 0.44}, "parts_of_PBEsol's_change_eV": {"initial_state": 0.47, "final_state": -0.03}}, {"atom": "Ga5", "which": "2.5 Å from the defect's centre", "place": "3.3 Å into the amorphous In₃GaZn₂O₈ from interface 2", "bonds_angstrom": {"O238": 1.806, "O227": 1.865, "O257": 1.889, "O256": 1.901}, "iao_charge": 1.06, "Ga 2p shift, eV": {"HSE06": 0.44, "r²SCAN": 0.41, "PBEsol": 0.4}, "parts_of_PBEsol's_shift_eV": {"initial_state": 0.46, "final_state": -0.06}, "change_eV": {"HSE06": 0.05, "r²SCAN": 0.04, "PBEsol": 0.06}, "parts_of_PBEsol's_change_eV": {"initial_state": 0.22, "final_state": -0.16}}, {"atom": "O73", "which": "4.9 Å from the defect's centre", "place": "1.8 Å into the amorphous Al₂O₃ from interface 2", "bonds_angstrom": {"Al160": 1.727, "Al166": 1.742}, "bond_angles_degrees": [138], "iao_charge": -0.97, "O 1s shift, eV": {"HSE06": -0.35, "r²SCAN": -0.36, "PBEsol": -0.37}, "parts_of_PBEsol's_shift_eV": {"initial_state": -0.01, "final_state": -0.36}, "change_eV": {"HSE06": 0.84, "r²SCAN": 0.81, "PBEsol": 0.79}, "parts_of_PBEsol's_change_eV": {"initial_state": 0.95, "final_state": -0.16}}, {"atom": "O135", "which": "2.7 Å from the defect's centre", "place": "0.7 Å into the amorphous In₃GaZn₂O₈ from interface 2", "bonds_angstrom": {"Al181": 1.738, "Zn58": 2.038, "In32": 2.121}, "bond_angles_degrees": [94, 119, 124], "iao_charge": -1.0, "O 1s shift, eV": {"HSE06": 0.33, "r²SCAN": 0.34, "PBEsol": 0.28}, "parts_of_PBEsol's_shift_eV": {"initial_state": -0.27, "final_state": 0.55}, "change_eV": {"HSE06": -0.08, "r²SCAN": -0.09, "PBEsol": -0.09}, "parts_of_PBEsol's_change_eV": {"initial_state": 0.0, "final_state": -0.09}}], "near_atoms_angstrom": {"Zn48": [2.15, 0.17, 0.55], "O238": [-1.27, -1.66, 1.0], "Ga5": [-2.41, -0.35, 0.51], "O135": [-1.02, 1.49, -2.03], "O93": [2.43, -0.43, -1.23], "Zn58": [-1.33, -0.46, -2.54], "O256": [-2.58, 1.54, 0.42], "O96": [-0.51, -2.51, -1.73], "In34": [0.1, 1.64, 2.71], "O257": [-2.91, -0.44, -1.31], "O243": [0.51, -0.49, 3.15], "O67": [2.07, 1.52, 1.99], "In9": [1.57, -2.04, -2.23], "In19": [-1.09, -3.49, -0.06], "O76": [3.06, 2.03, -0.42], "O247": [3.07, -1.31, 1.62], "In17": [-0.24, -2.47, 2.76], "O73": [-1.56, 0.64, -4.59]}, "PBEsol's initial-state changes of the near atoms' lines, with no hole, eV": {"Zn48 2p": 1.1, "O238 1s": 0.59, "Ga5 2p": 0.22, "O135 1s": 0.0, "O93 1s": 0.65, "Zn58 2p": 0.12, "O256 1s": 0.46, "O96 1s": -0.14, "In34 3d": 0.47, "O257 1s": 0.34, "O243 1s": 0.29, "O67 1s": 0.54, "In9 3d": 0.29, "In19 3d": 0.31, "O76 1s": 0.09, "O247 1s": 0.73, "In17 3d": 0.44}}, {"charge": "0", "net_spin_moment_mu_B": 0, "Fermi levels at which our DFT code's HSE06 has it lowest of the charges that stayed at the defect, in eV over the valence edge of amorphous In₃GaZn₂O₈ where that layer comes nearest, in a gap of 2.26 eV": "none", "place": "2.8 Å into the amorphous In₃GaZn₂O₈ from interface 2", "new_bonds_angstrom": {"Ga5–O73": 2.17, "Ga5–O118": 2.08, "In23–O127": 2.14, "Zn46–O77": 2.26}, "broken_bonds_angstrom": {"In33–O127": 3.08, "Zn46–O136": 2.62, "Zn48–O247": 3.2}, "atoms_with_a_hole": [{"atom": "Zn48", "which": "1.5 Å from the defect's centre", "place": "2.5 Å into the amorphous In₃GaZn₂O₈ from interface 2", "bonds_angstrom": {"O93": 1.922, "O76": 2.042, "In34": 2.596}, "bond_angles_degrees": [83, 105, 165], "iao_charge": 1.21, "Zn 2p shift, eV": {"HSE06": 0.04, "r²SCAN": 0.09, "PBEsol": 0.16}, "parts_of_PBEsol's_shift_eV": {"initial_state": 0.8, "final_state": -0.64}, "change_eV": {"HSE06": 0.04, "r²SCAN": 0.07, "PBEsol": 0.16}, "parts_of_PBEsol's_change_eV": {"initial_state": 0.85, "final_state": -0.69}, "size_check_eV": 0.05}, {"atom": "In34", "which": "2.2 Å from the defect's centre", "place": "4.6 Å into the amorphous In₃GaZn₂O₈ from interface 2", "bonds_angstrom": {"O195": 2.142, "O231": 2.151, "O67": 2.223, "O243": 2.295, "Zn48": 2.596}, "iao_charge": 0.55, "In 3d shift, eV": {"HSE06": -0.74, "r²SCAN": -0.64, "PBEsol": -0.5}, "parts_of_PBEsol's_shift_eV": {"initial_state": -0.07, "final_state": -0.43}, "change_eV": {"HSE06": -0.89, "r²SCAN": -0.78, "PBEsol": -0.63}, "parts_of_PBEsol's_change_eV": {"initial_state": -0.2, "final_state": -0.43}, "size_check_eV": 0.05}, {"atom": "Ga5", "which": "3.1 Å from the defect's centre", "place": "at interface 2", "bonds_angstrom": {"O257": 1.874, "O89": 1.915, "O135": 1.985, "O118": 2.077, "O73": 2.175, "O96": 2.28}, "iao_charge": 1.09, "Ga 2p shift, eV": {"HSE06": 0.79, "r²SCAN": 0.75, "PBEsol": 0.7}, "parts_of_PBEsol's_shift_eV": {"initial_state": 0.57, "final_state": 0.13}, "change_eV": {"HSE06": 0.4, "r²SCAN": 0.38, "PBEsol": 0.35}, "parts_of_PBEsol's_change_eV": {"initial_state": 0.33, "final_state": 0.02}, "size_check_eV": 0.12}, {"atom": "O73", "which": "4.9 Å from the defect's centre", "place": "1.8 Å into the amorphous Al₂O₃ from interface 2", "bonds_angstrom": {"Al160": 1.755, "Al166": 1.766, "Ga5": 2.175}, "bond_angles_degrees": [86, 122, 132], "iao_charge": -0.89, "O 1s shift, eV": {"HSE06": -0.04, "r²SCAN": -0.06, "PBEsol": -0.09}, "parts_of_PBEsol's_shift_eV": {"initial_state": 0.34, "final_state": -0.43}, "change_eV": {"HSE06": 1.15, "r²SCAN": 1.11, "PBEsol": 1.08}, "parts_of_PBEsol's_change_eV": {"initial_state": 1.3, "final_state": -0.22}, "size_check_eV": -0.11}, {"atom": "O135", "which": "2.7 Å from the defect's centre", "place": "0.6 Å into the amorphous In₃GaZn₂O₈ from interface 2", "bonds_angstrom": {"Al181": 1.756, "Ga5": 1.985, "In32": 2.257}, "bond_angles_degrees": [93, 120, 124], "iao_charge": -0.87, "O 1s shift, eV": {"HSE06": 0.31, "r²SCAN": 0.32, "PBEsol": 0.29}, "parts_of_PBEsol's_shift_eV": {"initial_state": -0.09, "final_state": 0.38}, "change_eV": {"HSE06": -0.1, "r²SCAN": -0.12, "PBEsol": -0.08}, "parts_of_PBEsol's_change_eV": {"initial_state": 0.18, "final_state": -0.26}, "size_check_eV": 0.2}], "near_atoms_angstrom": {"Zn48": [1.33, 0.62, -0.27], "In34": [-0.07, 1.31, 1.8], "Zn58": [-2.3, -0.43, 0.55], "O135": [-1.01, 1.33, -2.14], "O238": [-1.52, -2.02, 1.17], "O93": [2.39, -0.33, -1.56], "O243": [0.25, -0.64, 2.98], "O96": [-0.61, -2.43, -1.79], "O256": [-2.62, 1.61, 0.37], "Ga5": [-1.45, -0.52, -2.71], "O257": [-2.87, -0.42, -1.48], "In9": [1.54, -2.03, -2.28], "O76": [2.91, 1.91, -0.3], "O67": [2.06, 1.54, 2.41], "In19": [-1.12, -3.5, -0.11], "O247": [3.11, -1.26, 1.61], "O231": [-0.46, 3.41, 1.56], "O73": [-1.64, 0.57, -4.58]}, "PBEsol's initial-state changes of the near atoms' lines, with no hole, eV": {"Zn48 2p": 0.85, "In34 3d": -0.2, "Zn58 2p": -0.12, "O135 1s": 0.18, "O238 1s": -0.36, "O93 1s": 0.28, "O243 1s": -0.2, "O96 1s": -0.03, "O256 1s": 0.12, "Ga5 2p": 0.33, "O257 1s": 0.16, "In9 3d": 0.07, "O76 1s": 0.15, "O67 1s": -0.1, "In19 3d": -0.09, "O247 1s": -0.34, "O231 1s": -0.13}}], "agreement_of_the_functionals_on_the_changes": {"margin": 0.1, "all methods": {"on_each_atom's_sign": {"agree": 6, "disagree": 0, "too_close_to_tell": 4}, "on_each_pair's_order": {"agree": 41, "disagree": 0, "too_close_to_tell": 4}}, "r²SCAN against HSE06": {"on_each_atom's_sign": {"agree": 6, "disagree": 0, "too_close_to_tell": 4}, "on_each_pair's_order": {"agree": 41, "disagree": 0, "too_close_to_tell": 4}, "mean_difference": -0.009, "mean_absolute_difference_as_percent_of_the_mean_size": 7.0, "mean_absolute_difference_in_changes_between_atoms_as_percent_of_their_mean_size": 6.7}, "PBEsol against HSE06": {"on_each_atom's_sign": {"agree": 6, "disagree": 0, "too_close_to_tell": 4}, "on_each_pair's_order": {"agree": 41, "disagree": 0, "too_close_to_tell": 4}, "mean_difference": 0.0, "mean_absolute_difference_as_percent_of_the_mean_size": 15.6, "mean_absolute_difference_in_changes_between_atoms_as_percent_of_their_mean_size": 17.1}}, "median minutes for one hole on 32 CPUs, with each functional starting from the last one's orbitals": {"PBEsol": 6.1, "r²SCAN": 5.7, "HSE06": 52.2}, "run_times": ["single points of the ground state in VASP, in PBEsol, then r²SCAN, then HSE06, 3 runs (269 to 270 atoms): 4,455 to 6,162 s each on 32 vCPUs (AMD EPYC, Intel Xeon).", "single points with a core hole in VASP, in PBEsol, then r²SCAN, then HSE06, 30 runs (269 to 270 atoms): 2,311 to 5,671 s each on 32 vCPUs (AMD EPYC, Intel Xeon)."]}